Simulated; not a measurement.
{"formula": "Y5Si3", "space_group": "P6_3/mcm", "property": "relaxed structure and ground state", "method": {"name": "r²SCAN+rVV10", "program": "dft", "in_general": "The crystal is relaxed with density functional theory in a plane-wave PAW code, using r²SCAN+rVV10, with spin. That is r²SCAN, a meta-GGA functional, with the nonlocal rVV10 term for dispersion forces. DFT starts from a learned potential's guess (PET-MAD or PET-OMat) where that lies near the starting structure, and from the starting structure too where the guess goes far. A few collinear magnetic orders are tried wherever a moment survives, and the relaxation keeps the starting symmetry unless such an order lowers it. All this is at 0 K, for perfectly ordered crystals, without zero-point energy, spin–orbit coupling or a Hubbard U."}, "structure": {"cell": {"a": 8.438, "c": 6.371}, "sites": [["Y", "4d", "1/3", "2/3", 0], ["Y", "6g", 0.2434, 0, 0.25], ["Si", "6g", 0.6061, 0, 0.25]], "relaxed_in": "r²SCAN+rVV10", "starting_structure": "a calculated one from the Materials Project", "before_relaxation": {"space_group": "P6_3/mcm", "cell": {"a": 8.453, "c": 6.401}, "sites": [["Y", "4d", "1/3", "2/3", 0], ["Y", "6g", 0.2434, 0, 0.25], ["Si", "6g", 0.6061, 0, 0.25]]}}, "values": {"volume_Å3_per_atom": 24.55, "density_g_per_cm3": 4.47, "formation_energy_eV_per_atom": -0.801, "cohesive_energy_eV_per_atom": 5.32, "band_gap_eV": 0.0, "magnetic_order": "none"}, "notes_on_the_results": {"notes": ["Relaxed Y₅Si₃: space group P6_3/mcm, 16 atoms in the primitive cell, 24.55 Å³ per atom, 4.47 g/cm³", "Neighbours: Y1 has 6 Si at 3.04 Å and 8 Y (2 at 3.19 and 6 at 3.63 Å). Y2 has 5 Si (2 at 2.90, 1 at 3.06 and 2 at 3.43 Å) and 6 Y (2 at 3.56 and 4 at 3.63 Å). Si has 9 Y (7 at 2.90 to 3.06 and 2 at 3.43 Å). The shortest Si–Si distance is 3.65 Å.", "Formation energy: −0.801 eV per atom, from hcp Y (space group P6_3/mmc, ferromagnetic in r²SCAN+rVV10, unlike the real metal; the moments lower it by about 40 meV per atom) and Si (space group Fd-3m).", "Cohesive energy: 5.32 eV per atom, from free atoms. The elements' own are Y 4.34, Si 4.82. The calculated values leave out spin–orbit coupling, which lowers the cohesive energy of this crystal by 0.03 eV per atom, to 5.29. That estimate has only the changes in the elements' own cohesive energies.", "Magnetism: no moments. No lower state came from starting with parallel or opposed spins.", "Band gap (r²SCAN+rVV10): none, so it is a metal. The density of states at the Fermi level, averaged over about 0.1 eV, is 0.51 per eV per atom."]}, "run_times": {"this_calculation": ["r²SCAN+rVV10 single point, 2 runs (16 atoms): 9 s (150 k-points, light settings) and 17 s (36 k-points, spin-polarised) on 4 vCPUs (AMD EPYC).", "r²SCAN+rVV10 single point, 9 runs: from 6 s (16 atoms, 288 k-points) to 41 s (32 atoms, 75 k-points, spin-polarised, light settings) on 16 vCPUs, summing to 2.8 min.", "r²SCAN+rVV10 relaxation (16 atoms, 150 k-points, 5 steps): 8 s on 16 vCPUs (AMD EPYC).", "r²SCAN+rVV10 single point with band energies (16 atoms, 150 k-points, bands at 78 k-points): 21 s on 16 vCPUs (AMD EPYC).", "Together these used 54 vCPU-minutes."]}}